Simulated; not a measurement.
{"fragment": "CHNHCHC", "formula": "C3H3N", "face": "Ni(111)", "about": "Part of a network of reactions for the thermal atomic layer deposition of Ni on itself. The slab was cut from the crystal at rev-vdW-DF2's lattice (a = 3.497 Å), and is 6.1 Å thick, with its lowest 50% of atoms held. It's a magnet in rev-vdW-DF2, with up to 0.7 μB on an atom, and the learned potentials that proposed its structures take no spin. In rev-vdW-DF2's tests of this slab with Cl, CO and an adatom, a finer k-mesh than the energies' moved an energy of adsorption by up to 0.01 eV (0.8%), a wider cell (where the site was the same) by 0.007 eV (0.4%), and more held layers by 0.01 eV (0.6%), where the percentages are of those energies' mean size. r²SCAN+rVV10 makes the clean slab a stronger magnet than rev-vdW-DF2 does (0.81 μB an atom against 0.65), and can stand apart on it: counted from CH₄ and H₂, it puts a C atom 0.48 eV higher, against at most 0.13 on the pure metals without spin.", "method": "Plane-wave PAW DFT. rev-vdW-DF2 made the structures and vibrations, from starts that learned potentials proposed, and r²SCAN+rVV10, optB88-vdW and RPBE are single points on those structures. optB88-vdW is close kin to rev-vdW-DF2, so their agreement shows little, and RPBE has no dispersion, so it binds large fragments too weakly. A star marks what is adsorbed. Each fragment is alone in its cell on a clean face, where a film that grows is crowded and rough. Energies are electronic, with no zero-point energy unless they say so. The slab is Ni64, with its lowest 32 atoms held, in a cell of 0.85 nm² by 22.5 Å, with a dipole correction. Its k-mesh is 2×2 shifted for structures and 3×3 shifted for energies, which are extrapolated from a Gaussian smearing of 0.2 eV. Each energy had a search for lower electronic states. rev-vdW-DF2's also tested for a magnet, and the other methods have spin only where it found one. Free molecules and solids were relaxed in rev-vdW-DF2 too, in cells and meshes of their own, and each method has one cutoff for them and the slab. Atoms count as bonded within 1.22 times the sum of their covalent radii plus 0.1 Å, and hollows of different stacking aren't told apart. Wavenumbers are with the slab held still, so by the reduced mass the stretch of a bond to one of its atoms is too low, by up to about half where that atom is much the lighter.", "search": "The learned potential PET-MAD relaxed 112 starts, which were made by docking it at random sites. It then tried 64 changes to the lowest. Another learned potential relaxed 144 more starts. DFT relaxed 5 of the proposed structures.", "known_errors": ["Against 9 binding energies of H, O and small molecules on Ru, Rh and Ir, derived from measurements, the mean absolute error was 0.33 eV (29% of the mean size) in rev-vdW-DF2, 0.49 (43%) in r²SCAN+rVV10, 0.33 (29%) in optB88-vdW and 0.29 (25%) in RPBE. In rev-vdW-DF2, all of them were too strong. RPBE's error is mostly that of NH₃ and two alkanes, which it binds too weakly or not at all. In rev-vdW-DF2, 7 differences between them of over 0.2 eV (0.61 on average) were 25% off, and 100% had the right sign. So rev-vdW-DF2 missed our pass mark (0.2 eV and 25%, with differences under 50% off and 85% right in sign). Trends between faces are barely tested. No measured case had a halogen, a precursor or a large ligand, or was on Mo or a compound.", "A random 75 early fragments were searched again, about three times as hard and from another seed. In rev-vdW-DF2 that found a state over 0.1 eV lower (3% of a mean formation energy) in 6 of them, by at most 0.8 eV. The larger ones among them had had about 50 to 65 starts on PET-MAD, where later ones have 112."], "first_starts_that_became_something_else_on_PET-MAD": {"CCHCHNH*": 1, "cyclo[CCHNHCH]*": 1, "CHCNHCH*": 1, "CCHNHC* + H*": 1}, "formation_energy_eV": {"reaction": "3 CH4(g) + NH3(g) → CHNHCHC* + 6 H2(g)", "rev-vdW-DF2": 3.85, "r²SCAN+rVV10": 4.5, "optB88-vdW": 3.9, "RPBE": 5.4, "range": "1.55 eV, 35% of their mean size (0.65 eV without RPBE)", "signs": "agree"}, "in_rev-vdW-DF2": {"bonded": "C to 3 Ni; C to 1 Ni; C to 2 Ni", "bonds_to_the_slab_Å": {"C1–Ni(s)": [1.82, 1.87, 1.89], "C2–Ni(s)": [2.16], "C6–Ni(s)": [1.91, 2.01]}, "own_bonds_Å": {"C1–C2": 1.41, "C2–H3": 1.09, "C2–N4": 1.4, "N4–H5": 1.02, "N4–C6": 1.38, "C6–H7": 1.1}, "bader_charge_e": -0.56, "bader_charges_e": {"C1": -0.42, "C2": 0.3, "H3": 0.06, "N4": -1.09, "H5": 0.39, "C6": 0.17, "H7": 0.03}, "work_function_eV": {"clean": 5.33, "with_it": 4.2}, "d_band_centre_of_the_bonded_atoms_when_clean_eV": -1.46, "moment_of_the_cell_μB": {"clean": 41.45, "with_it": 39.17}, "largest_move_of_a_slab_atom_Å": 0.13, "wavenumbers_cm-1": "156 166 238 289 366 427 481 501 539 724 781 797 970 1143 1232 1252 1374 1458 2941 3038 3408", "poses_and_their_eV_above_it_on_the_structures_mesh": [["C to 3 Ni; C to 1 Ni; C to 2 Ni", 0.0], ["C to 3 Ni; C to 1 Ni; C to 2 Ni", 0.03], ["C to 3 Ni (×2)", 0.03], ["C to 3 Ni; C to 2 Ni", 0.05], ["C to 3 Ni (×2)", 0.05]], "structure_Å": "C1 0.00 0.00 1.19; C2 -0.96 0.43 2.12; H3 -1.46 -0.29 2.77; N4 -1.14 1.76 2.52; H5 -1.41 1.92 3.50; C6 -1.15 2.84 1.66; H7 -1.25 3.76 2.25; Ni(s) 0.02 -1.51 0.10; Ni(s) -1.36 0.58 0.01; Ni(s) 1.26 0.66 0.06; Ni(s) -2.45 2.80 0.13; Ni(s) -0.02 2.81 0.12"}, "run_times": ["a search for a fragment's poses with the learned potential PET-MAD (71 atoms): 419 s on 16 vCPUs (Intel Xeon).", "relaxations with a learned potential, and not DFT (71 atoms): 17 s on one shared H100.", "rev-vdW-DF2 relaxation of a slab, 6 runs (64 to 71 atoms): 78 to 353 s each on 16 vCPUs (AMD EPYC, Intel Xeon).", "rev-vdW-DF2 single point on a slab, with a search for lower electronic states, 3 runs (64 to 71 atoms): 138 to 168 s each on 16 vCPUs (AMD EPYC, Intel Xeon).", "r²SCAN+rVV10 single point on a slab, with a search for lower electronic states, 2 runs (64 to 71 atoms): 550 to 636 s each on 16 vCPUs (Intel Xeon).", "optB88-vdW single point on a slab, with a search for lower electronic states, 2 runs (64 to 71 atoms): 158 to 192 s each on 16 vCPUs (AMD EPYC).", "RPBE single point on a slab, with a search for lower electronic states, 2 runs (64 to 71 atoms): 303 to 316 s each on 16 vCPUs (Intel Xeon).", "rev-vdW-DF2 force constants of an adsorbate by finite differences in the DFT code, 2 runs (71 atoms): 653 to 1,239 s each on 16 vCPUs (Intel Xeon)."]}